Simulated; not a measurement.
{"formula": "Si5O(PO4)6", "space_group": "R-3", "property": "point defect", "of": {"defect": "interstitial O"}, "method": {"name": "HSE06 supercell at one k-point, with the atoms held where r²SCAN left them after a search in PBEsol, and corrected for its size", "program": "VASP 6.6.1, with our DFT code for the band gap and the permittivities, and pydefect 0.10.1 for the correction"}, "notes": ["Charges from 0 to −2 were calculated, in a supercell of 108 atoms whose images lie 9.3 Å apart. There, at one mean-value k-point, away from Γ, VASP relaxed eleven defect structures with PBEsol, and then, with r²SCAN, the best at each charge that the defect held. A relaxation stops, often at its first step in the second functional, once it is predicted to gain under 4 meV more in the first or 8 meV in the second, and that gain is counted. One that runs out of steps may have up to 50 meV left. The size correction (after Kumagai and Oba) uses a static permittivity of 5.0 to 5.4 by axis.", "Each charge's spin was chosen at a k-point that splits degenerate levels, and in PBEsol unless another came close there, so a higher one may be the true one. Only its likeliest places were calculated, so a lower one may have been missed. Only the nearest neighbours are listed, so longer bonds may be left out.", "The remaining notes are on the crystal's structure and ground state.", "The gap in r²SCAN is typically 20 to 30% too narrow, by our tests."], "caution": "Some of these results are doubtful; see the notes after them.", "structure": {"cell": {"a": 7.868, "c": 24.196}, "sites": [["Si", "3a", 0, 0, 0], ["Si", "6c", 0, 0, 0.1799], ["Si", "6c", 0, 0, 0.4342], ["P", "18f", 0.0191, 0.2856, 0.9075], ["O", "3b", 0, 0, 0.5], ["O", "18f", 0.0206, 0.8188, 0.4101], ["O", "18f", 0.0647, 0.2092, 0.9593], ["O", "18f", 0.0804, 0.8742, 0.7783], ["O", "18f", 0.0828, 0.87, 0.1374]], "relaxed_in": "r²SCAN", "starting_structure": "a calculated one from the Materials Project"}, "values": {"host_band_gap_eV": 7.84, "stable_charges": [0, -1, -2], "further_charges_may_be_stable": true, "transition_levels": [{"charges": "0/-1", "above_valence_band_eV": 2.96, "below_conduction_band_eV": 4.89}, {"charges": "-1/-2", "above_valence_band_eV": 4.19, "below_conduction_band_eV": 3.65}]}, "ground_state": {"method": "r²SCAN", "program": "our DFT code", "energy_above_hull_meV_per_atom": 0, "magnetic_order": "none"}, "notes_on_the_results": {"notes": ["VASP then ran HSE06 on three of the defect's structures and on the perfect cell, with the atoms held. Those are the states that were stable in r²SCAN or might become so, and the hybrid hasn't tested any other charge. The valence-band top is the perfect cell's highest level, moved by r²SCAN's step from its k-point to the true top, and the gap of 7.8 eV is HSE06's by our DFT code.", "As the Fermi level rises through the gap, the defect's charge goes from 0 to −1, then −2. (0/−1) lies 2.96 eV above the valence-band top and 4.89 eV below the conduction-band bottom. (−1/−2) lies 4.19 eV above the valence-band top and 3.65 eV below the conduction-band bottom. No positive state was found to be stable in the gap.", "Counting from the valence-band top, the study from r²SCAN's energies, in the same gap, has (0/−1) at 2.85 eV; (−1/−2) at 4.31 eV.", "At a charge of −2, it has 1 Si at 1.65 Å and 1 P at 1.72 Å, and one O atom has moved 0.9 Å away from it. At a charge of −1, with one unpaired electron and 82% of the atoms' spin on one O, it has 1 Si at 1.66 Å, and one O atom has moved 0.7 Å away from it. At a charge of 0, it has 1 O at 1.46 Å and 1 P at 1.60 Å, and one O atom has moved 0.9 Å away from it.", "At a charge of 0, HSE06 leaves a force of 1.2 eV/Å, net of any in the perfect cell, on an atom, so that state might gain up to some tenths of an eV by relaxing.", "No run was made at a positive charge, since the search stops where PBEsol shows no level of the defect's own for more holes, so such a state isn't ruled out.", "HSE06 often makes so wide a gap too narrow, by a few tenths of an eV or, in the widest, by over 2 eV, so levels may lie further from one edge or both than is given, and one just inside the true gap may be missed."], "on_the_method": {"known_error": "This sort of defect wasn't checked systematically, but donors' levels deeper than 0.1 eV were 0.3 eV from measured ones on average, and anion vacancies' 0.5 eV."}}, "run_times": {"this_property": ["Our DFT code, r²SCAN single point (36 atoms, 25 k-points): 10 s on 4 vCPUs (AMD EPYC).", "Our DFT code, HSE06 single point with band energies (36 atoms, 16 k-points, bands at 1 k-point): 66 s on 16 vCPUs (AMD EPYC).", "Our DFT code, r²SCAN single point with band energies (36 atoms, 4×4×4 k-mesh, bands at 4 k-points): 8 s on 16 vCPUs (AMD EPYC).", "Our DFT code, r²SCAN DFPT Γ-point phonons, permittivity and Born charges with their ground state (36 atoms, 25 k-points, further k-points of its own for the field's response): 82 s on 16 vCPUs (AMD EPYC).", "pydefect, finite-size charge corrections, 8 runs: 2 to 3 s each on 4 vCPUs (AMD EPYC), summing to 20 s.", "Its runs, timed or not, include those on the perfect crystal, and the semilocal search for the defect's structures."]}}